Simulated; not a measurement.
{"material": "amorphous SiO₂/largely crystalline HfO₂ with an oxide layer of 50% Ge and 50% Sr", "family": "dipole layers between amorphous silica and largely crystalline hafnia", "design": {"dopant": "Ge", "codopant": "Sr", "share": 50}, "added_cations_1e14_per_cm2": {"Ge": 3.63, "Sr": 3.63}, "method": "Learned potentials made this structure. NEP89 quenched the two films, and PET-MAD relaxed them, and then, with every mass set to 25 u, melted the middle of the stack at 5000 K, held it at 3200 K for 4.5 ps, cooled it to 1400 K in 9 ps and then to 100 K, and relaxed it. r²SCAN at 500 eV (PAW, Γ point, dipole correction) then relaxed it for up to 12 steps, towards 0.12 eV/Å. Atoms tagged 0 stayed where the potentials put them, and those tagged 2 moved as one body. The undoped stacks' and crystalline oxides' values were calculated beforehand in the DFT code, with the same PAW files. A threshold shift is the vacuum step of a blank, which is the same stack with a layer of HfO₂, less this stack's.", "check_against_measurements": "This method missed its check: for six elements, differences between mean shifts were 0.32 V off, where 0.25 was allowed and predicting no change gives 0.44. That supports a large change's direction, and not its size. The other quantities are unchecked. No measured shift was compared for Ge. Measured with Sr alone, in other stacks: the most negative of five caps of unknown dose (Kirsch et al., Applied Physics Letters, 2008), whose shifts were 0.25 to 0.6 V in size (Sivasubramani et al., VLSI Symposium 2007).", "limits": "There is no silicon channel, gate metal or fixed charge, and the layer was put at the interface by hand. The potentials have no explicit long-range electrostatics. PET-MAD's energies favour large dipoles more than r²SCAN's do, so it probably exaggerates differences between layers. The slab's free faces can set its gap. The melt's height is fixed by an assumed volume for each oxide, which the added thickness mostly repeats.", "note": "This is one small glass. Its step scatters from glass to glass by 0.6 to 1.2 V, depending on the layer, so only the mean of many is a prediction. A state's shares are as the DFT code divides it among the atoms, and another division would give other shares.", "zero_of_the_shifts": "The blank only adds HfO₂ to HfO₂, which should shift nothing, yet its vacuum step lies 0.26 ± 0.05 V from that of the stack with no layer, for an unknown cause. So the zero of these shifts is unsure by about that much, and those from the blank were mostly more negative than the measured ones.", "threshold_shift_of_all_cells_V": {"mean": -0.64, "standard_error": 0.074, "cells": 128, "mean_from_the_stack_with_no_layer": -0.375}, "r2SCAN": {"vacuum_step_hafnia_less_silica_eV": 0.642, "slab_gap_eV": 2.989, "highest_filled_state_shares": {"O": 0.95, "Si": 0.0, "Hf": 0.05, "Ge": 0.0, "Sr": 0.0}, "lowest_empty_state_shares": {"O": 0.66, "Si": 0.11, "Hf": 0.05, "Ge": 0.13, "Sr": 0.05}, "threshold_shift_V": -2.235, "largest_force_left_eV_per_angstrom": 0.061, "dopants": {"Ge": {"effective_coordination_number": 3.9, "oxygen_bond_angstrom": 1.753, "share_of_its_oxygens_on_Si": 0.36, "share_of_its_oxygens_on_Hf": 0.57}, "Sr": {"effective_coordination_number": 4.86, "oxygen_bond_angstrom": 2.567, "share_of_its_oxygens_on_Si": 0.55, "share_of_its_oxygens_on_Hf": 0.65}}, "Si_O_Si_bridges": 42, "oxygens_on_one_Si": 13, "O_O_bonds": 0}, "structure_from_the_learned_potentials": {"cell_angstrom": [10.5, 10.5, 29.0], "elements": "O O O Si O Si O Si O O O Si Si O Si O Si O O Si O O O Si Si O O O Si Si O Si O Si O Si O Si O Si O O Si O Si O O O O Si O O O O O O O O O O Si O Si O Si O O O O O Si O O O O O Hf O Hf Hf Hf Hf O O O O Hf O O Hf O O Hf O O Hf O O Hf O O O Hf O O O O Hf O Hf Hf O O O Hf O Hf O Hf O Hf O O Hf O O O O O O O O O O Hf Hf O Hf O Hf O O Hf O O O Ge O O O Sr O O Sr Ge Ge O O Ge O O O Sr Sr", "tags": "00010110010111000001011011011100011010101001101101001010110000110101000111112111221121212222221222112111212122122211121211122221211211212212211211111111111111111111", "positions_angstrom": [[5.747, 2.725, 7.649], [1.735, 3.892, 5.68], [0.318, 4.396, 7.827], [6.084, 3.283, 9.125], [6.294, 5.914, 7.509], [3.587, 3.759, 10.47], [2.23, 4.049, 9.668], [0.259, 4.372, 6.199], [9.318, 0.576, 5.418], [8.895, 3.975, 13.847], [5.131, 6.697, 5.413], [9.531, 9.736, 10.736], [0.81, 4.824, 9.339], [8.224, 1.764, 15.019], [8.843, 1.992, 6.079], [10.344, 5.91, 5.796], [7.461, 5.685, 8.611], [9.013, 8.357, 6.058], [1.593, 8.544, 7.782], [6.352, 9.322, 10.973], [6.5, 4.325, 5.458], [5.573, 8.843, 9.659], [0.271, 7.77, 13.976], [5.953, 2.95, 6.06], [1.395, 8.025, 9.287], [6.378, 8.003, 11.942], [3.918, 0.04, 8.645], [10.231, 4.496, 10.431], [1.708, 2.898, 15.901], [4.135, 8.941, 8.975], [9.634, 3.344, 5.589], [9.035, 6.769, 6.26], [1.346, 0.962, 8.451], [9.547, 2.537, 14.446], [5.478, 0.044, 11.576], [6.416, 5.857, 5.88], [0.139, 8.735, 10.059], [2.049, 9.017, 6.3], [6.398, 2.233, 10.324], [10.226, 0.905, 8.482], [7.352, 6.4, 10.077], [4.352, 7.884, 7.752], [3.193, 3.701, 6.408], [1.24, 6.438, 9.401], [7.381, 6.746, 11.662], [0.735, 9.336, 5.442], [2.866, 8.436, 9.966], [3.5, 4.598, 11.899], [9.304, 1.963, 7.648], [5.384, 1.704, 11.659], [8.743, 6.346, 7.833], [9.842, 10.011, 7.755], [2.384, 3.624, 14.588], [4.4, 3.028, 5.495], [8.842, 7.196, 12.237], [3.531, 5.275, 6.889], [4.904, 4.292, 9.628], [3.942, 2.184, 10.735], [7.236, 1.981, 5.744], [2.794, 10.474, 6.407], [9.833, 9.723, 6.155], [7.792, 6.409, 5.305], [9.426, 8.324, 13.291], [9.839, 9.621, 12.331], [3.943, 6.858, 6.515], [9.808, 0.75, 10.077], [7.516, 4.09, 8.928], [2.478, 1.462, 15.863], [2.828, 7.73, 5.702], [3.059, 2.506, 7.53], [2.815, 0.906, 7.76], [7.924, 9.572, 10.551], [2.134, 7.286, 19.075], [7.619, 8.23, 17.241], [4.095, 5.996, 14.274], [8.348, 8.754, 14.403], [0.561, 5.701, 23.265], [1.719, 3.778, 17.244], [4.233, 0.625, 16.787], [0.054, 7.512, 19.089], [2.312, 8.366, 22.16], [7.56, 5.702, 23.265], [9.355, 2.882, 20.086], [0.433, 1.584, 18.237], [7.561, 6.954, 21.681], [2.89, 9.108, 16.866], [9.31, 8.365, 22.163], [2.454, 9.407, 20.229], [7.558, 4.23, 21.877], [5.807, 3.114, 22.167], [0.559, 9.48, 21.877], [9.309, 4.554, 23.692], [7.562, 0.45, 23.271], [7.558, 1.704, 21.689], [8.432, 0.395, 18.159], [0.56, 0.449, 23.271], [5.815, 9.802, 23.692], [2.31, 4.552, 23.694], [4.094, 4.092, 13.749], [8.88, 8.293, 19.869], [7.563, 9.483, 21.874], [3.235, 0.691, 18.693], [7.568, 2.105, 19.381], [5.601, 8.259, 19.88], [5.805, 1.746, 23.643], [2.138, 6.549, 16.128], [2.308, 6.994, 23.632], [10.192, 3.53, 18.372], [5.81, 6.997, 23.634], [4.059, 5.702, 23.263], [1.523, 0.648, 19.857], [4.057, 4.229, 21.874], [9.308, 9.801, 23.695], [9.312, 1.744, 23.643], [2.441, 5.655, 17.948], [4.893, 2.287, 17.533], [1.099, 8.38, 15.824], [2.308, 1.742, 23.645], [3.978, 7.55, 15.663], [5.808, 4.556, 23.689], [3.74, 8.717, 18.791], [5.514, 0.857, 15.218], [4.259, 6.906, 17.662], [2.308, 3.112, 22.17], [0.56, 6.953, 21.679], [4.06, 6.954, 21.679], [2.313, 9.8, 23.69], [10.373, 1.918, 13.234], [9.312, 6.995, 23.637], [0.407, 9.679, 18.822], [0.33, 5.421, 18.758], [0.56, 1.702, 21.688], [2.204, 2.636, 20.075], [0.102, 10.174, 16.012], [9.308, 3.114, 22.168], [4.113, 2.589, 19.331], [4.057, 1.703, 21.687], [5.813, 8.366, 22.16], [6.407, 0.535, 19.584], [4.062, 0.449, 23.27], [4.065, 9.482, 21.876], [5.958, 3.238, 20.015], [7.08, 9.308, 18.885], [0.56, 4.229, 21.877], [6.131, 3.741, 14.569], [5.74, 8.19, 15.105], [7.354, 7.896, 15.589], [10.374, 7.635, 17.176], [3.78, 4.526, 18.901], [6.935, 5.416, 12.521], [8.847, 2.896, 11.324], [6.849, 1.894, 12.642], [5.28, 9.638, 17.686], [5.662, 5.802, 19.714], [10.069, 0.145, 17.595], [7.445, 4.912, 14.153], [2.739, 8.62, 14.364], [0.055, 2.814, 15.711], [6.581, 1.888, 14.387], [8.34, 3.299, 17.851], [7.71, 6.143, 15.31], [4.47, 2.166, 13.046], [2.109, 0.82, 13.509], [2.326, 6.891, 12.707]]}, "structure_after_r2SCAN": {"cell_angstrom": [10.5, 10.5, 29.0], "elements": "O O O Si O Si O Si O O O Si Si O Si O Si O O Si O O O Si Si O O O Si Si O Si O Si O Si O Si O Si O O Si O Si O O O O Si O O O O O O O O O O Si O Si O Si O O O O O Si O O O O O Hf O Hf Hf Hf Hf O O O O Hf O O Hf O O Hf O O Hf O O Hf O O O Hf O O O O Hf O Hf Hf O O O Hf O Hf O Hf O Hf O O Hf O O O O O O O O O O Hf Hf O Hf O Hf O O Hf O O O Ge O O O Sr O O Sr Ge Ge O O Ge O O O Sr Sr", "tags": "00010110010111000001011011011100011010101001101101001010110000110101000111112111221121212222221222112111212122122211121211122221211211212212211211111111111111111111", "positions_angstrom": [[5.747, 2.725, 7.649], [1.735, 3.892, 5.68], [0.318, 4.396, 7.827], [6.092, 3.285, 9.111], [6.294, 5.914, 7.509], [3.618, 3.754, 10.44], [2.242, 4.051, 9.657], [0.259, 4.372, 6.199], [9.318, 0.576, 5.418], [9.071, 3.999, 13.653], [5.131, 6.697, 5.413], [9.537, 9.744, 10.71], [0.835, 4.842, 9.33], [8.474, 1.78, 14.843], [8.843, 1.992, 6.079], [10.344, 5.91, 5.796], [7.461, 5.685, 8.611], [9.013, 8.357, 6.058], [1.593, 8.544, 7.782], [6.38, 9.319, 10.951], [6.5, 4.325, 5.458], [5.587, 8.837, 9.642], [0.445, 7.814, 13.8], [5.953, 2.95, 6.06], [1.41, 8.03, 9.289], [6.422, 8.01, 11.915], [3.918, 0.04, 8.645], [10.24, 4.57, 10.409], [1.928, 3.052, 15.641], [4.146, 8.944, 8.977], [9.634, 3.344, 5.589], [9.035, 6.769, 6.26], [1.346, 0.962, 8.451], [9.766, 2.583, 14.246], [5.51, 0.043, 11.54], [6.416, 5.857, 5.88], [0.15, 8.742, 10.038], [2.049, 9.017, 6.3], [6.419, 2.204, 10.254], [10.226, 0.905, 8.482], [7.37, 6.419, 10.056], [4.352, 7.884, 7.752], [3.193, 3.701, 6.408], [1.279, 6.443, 9.351], [7.436, 6.767, 11.643], [0.735, 9.336, 5.442], [2.876, 8.45, 9.956], [3.628, 4.634, 11.823], [9.304, 1.963, 7.648], [5.46, 1.702, 11.608], [8.743, 6.346, 7.833], [9.842, 10.011, 7.755], [2.537, 3.876, 14.37], [4.4, 3.028, 5.495], [8.899, 7.242, 12.19], [3.531, 5.275, 6.889], [4.916, 4.299, 9.573], [3.97, 2.179, 10.681], [7.236, 1.981, 5.744], [2.794, 10.474, 6.407], [9.833, 9.723, 6.155], [7.792, 6.409, 5.305], [9.547, 8.347, 13.233], [9.848, 9.68, 12.291], [3.943, 6.858, 6.515], [9.815, 0.756, 10.058], [7.516, 4.09, 8.928], [2.719, 1.637, 15.56], [2.828, 7.73, 5.702], [3.059, 2.506, 7.53], [2.815, 0.906, 7.76], [7.941, 9.57, 10.484], [2.391, 7.464, 18.764], [7.723, 8.093, 17.216], [4.361, 6.066, 14.121], [8.594, 8.767, 14.442], [0.799, 5.939, 22.91], [1.962, 3.93, 16.981], [4.44, 0.761, 16.543], [0.329, 7.696, 18.842], [2.55, 8.603, 21.806], [7.798, 5.939, 22.91], [9.594, 3.099, 19.739], [0.655, 1.762, 17.923], [7.799, 7.192, 21.327], [3.125, 9.273, 16.579], [9.548, 8.602, 21.809], [2.662, 9.589, 19.886], [7.796, 4.468, 21.523], [6.045, 3.352, 21.813], [0.797, 9.718, 21.523], [9.547, 4.791, 23.338], [7.8, 0.687, 22.916], [7.796, 1.941, 21.335], [8.672, 0.524, 17.798], [0.798, 0.686, 22.917], [6.053, 10.04, 23.338], [2.548, 4.789, 23.34], [4.326, 4.162, 13.651], [9.178, 8.547, 19.594], [7.801, 9.72, 21.519], [3.478, 0.877, 18.415], [7.799, 2.31, 19.052], [5.844, 8.466, 19.593], [6.043, 1.984, 23.289], [2.363, 6.689, 15.842], [2.546, 7.232, 23.278], [10.428, 3.73, 18.048], [6.048, 7.234, 23.28], [4.297, 5.939, 22.909], [1.742, 0.852, 19.543], [4.295, 4.466, 21.52], [9.546, 10.038, 23.341], [9.55, 1.982, 23.289], [2.685, 5.81, 17.679], [5.106, 2.468, 17.188], [1.317, 8.507, 15.62], [2.546, 1.979, 23.291], [4.211, 7.715, 15.409], [6.046, 4.794, 23.335], [4.006, 8.873, 18.533], [5.755, 0.812, 14.997], [4.5, 7.078, 17.37], [2.546, 3.349, 21.815], [0.798, 7.191, 21.325], [4.298, 7.192, 21.325], [2.551, 10.037, 23.336], [10.562, 1.962, 13.02], [9.55, 7.232, 23.282], [0.684, 9.856, 18.458], [0.592, 5.612, 18.449], [0.798, 1.939, 21.333], [2.436, 2.853, 19.707], [0.388, 10.355, 15.669], [9.546, 3.351, 21.814], [4.356, 2.782, 19.008], [4.295, 1.94, 21.333], [6.051, 8.603, 21.806], [6.626, 0.753, 19.246], [4.3, 0.686, 22.916], [4.303, 9.719, 21.522], [6.219, 3.454, 19.651], [7.346, 9.505, 18.663], [0.798, 4.466, 21.523], [6.349, 3.725, 14.488], [6.027, 8.173, 14.876], [7.565, 7.848, 15.539], [10.549, 7.802, 16.915], [4.078, 4.725, 18.566], [7.029, 5.427, 12.485], [8.909, 2.903, 11.242], [6.98, 1.88, 12.516], [5.523, 9.789, 17.403], [6.053, 6.011, 19.248], [10.32, 0.322, 17.256], [7.637, 4.91, 14.084], [2.933, 8.728, 14.074], [0.278, 2.936, 15.479], [6.82, 1.899, 14.268], [8.573, 3.496, 17.509], [7.962, 6.11, 15.249], [4.617, 2.235, 12.961], [2.236, 0.708, 13.349], [2.381, 6.748, 12.742]]}, "run_times": ["melt and quench of 2 cells with the learned potential PET-MAD, 64 runs (164 atoms): 3,518 to 6,139 s each on 4 vCPUs (AMD EPYC).", "r²SCAN relaxation, 128 runs (164 atoms): 112 to 991 s each on 16 vCPUs (AMD EPYC, Intel Xeon).", "HSE06 single point, 4 runs (164 atoms): 433 to 729 s each on 16 vCPUs (AMD EPYC, Intel Xeon)."]}